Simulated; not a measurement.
{"formula": "RuS2", "space_group": "Pa-3", "property": "relaxed structure and ground state", "method": {"name": "OFR2", "program": "VASP 6.6.1", "in_general": "The crystal is relaxed with density functional theory in VASP, a plane-wave PAW code, using OFR2, a meta-GGA functional that takes the density's Laplacian in place of the orbitals' kinetic energy, with spin. DFT starts from a learned potential's guess (PET-MAD or PET-OMat) where that lies near the starting structure, and from the starting structure too where the guess goes far. A few collinear magnetic orders are tried wherever a moment survives, and the relaxation keeps the starting symmetry unless such an order lowers it. All this is at 0 K, for perfectly ordered crystals, without zero-point energy, spin–orbit coupling, a Hubbard U or long-range dispersion forces. VASP gives the energies, forces and stresses, and our own optimiser moves the atoms and the cell, with the stress corrected for the finite cutoff. In our tests 14 of 17 magnets with up to four atoms gave a result, for 4 to 38 core-hours each, and most larger ones hadn't after three hours on 16 CPUs. Its stress missed its energy's slope by enough to move the volumes of elemental H, Mn and Fe by 4 to 5%, and its forces on Zr were noisy by up to 0.08 eV/Å. Two elements that it doesn't take here converged in it to energies that seem too low by over 0.1 eV per atom, and a compound could do the same.", "caveats": ["In our tests this functional took one or more elements, which it isn't run on, to energies that seem too low by over 0.1 eV per atom. A compound could do the same."]}, "values": {"volume_Å3_per_atom": 14.76, "density_g_per_cm3": 6.19, "formation_energy_eV_per_atom": -0.669, "band_gap_eV": 0.59, "least_direct_gap_eV": 0.86, "magnetic_order": "none"}, "structure": {"cell": {"a": 5.616}, "sites": [["Ru", "4a", 0, 0, 0], ["S", "8c", 0.3863, 0.3863, 0.3863]], "relaxed_in": "OFR2", "starting_structure": "a measured one from the Crystallography Open Database", "before_relaxation": {"space_group": "Pa-3", "cell": {"a": 5.611}, "sites": [["Ru", "4a", 0, 0, 0], ["S", "8c", 0.3883, 0.3883, 0.3883]]}}, "measured": ["Measured at an unlisted temperature: a = 5.611 Å (Lutz et al., Acta Crystallographica C, 1990; COD 9016356). The relaxed volume is 0.3% larger. In the measured cell, the relaxed fractional coordinates put every atom within 0.02 Å of its measured place."], "notes_on_the_results": {"notes": ["Relaxed RuS₂: space group Pa-3, 12 atoms in the primitive cell, 14.76 Å³ per atom, 6.19 g/cm³", "Neighbours: Ru has 6 S at 2.35 Å [RuS₆ octahedron, angles 86 to 94°]. S has 1 S at 2.21 Å and 3 Ru at 2.35 Å. The shortest Ru–Ru distance is 3.97 Å.", "Formation energy: −0.669 eV per atom, from hcp Ru (space group P6_3/mmc) and orthorhombic S₈ (space group Fddd).", "Magnetism: no moments survive from a start with parallel spins.", "Band gap (OFR2): 0.59 eV, indirect, from a point near k = (0.45, 0, 0) to Γ. The least direct gap is 0.86 eV, at Γ. Here k is in the reciprocal axes of the conventional cell."]}, "run_times": {"this_calculation": ["VASP, OFR2 single point, 3 runs (12 atoms): from 67 s (108 k-points) to 2.7 min (128 k-points) on 4 vCPUs, summing to 6.0 min.", "The learned potential PET-OMat, finite-difference Hessian to precondition DFT's relaxation (12 atoms): 9 s on 4 vCPUs (AMD EPYC).", "VASP, OFR2 relaxation (12 atoms, 54 k-points, 4 steps): 4.9 min on 4 vCPUs (AMD EPYC).", "VASP, OFR2 single point with band energies (12 atoms, 108 k-points, bands at 79 k-points): 2.9 min on 16 vCPUs (AMD EPYC).", "Together these used 90 vCPU-minutes."]}}